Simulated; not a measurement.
{"formula": "CaMg(AsO4)F", "space_group": "C2/c", "property": "spontaneous polarisation and its reversal", "method": {"name": "the symmetry of the structure as r²SCAN relaxed it, within 0.03 Å", "program": "dft", "known_error": "A shallow polar well can be lost in this method, as that of SbSI, a real ferroelectric, was in our tests."}, "notes": ["The remaining notes are on the crystal's structure and ground state.", "The gap in r²SCAN is typically 20 to 30% too narrow, by our tests."], "structure": {"cell": {"a": 6.698, "b": 8.944, "c": 7.066, "beta": 113.42}, "sites": [["Ca", "4e", 0, 0.3322, 0.25], ["Mg", "4a", 0, 0, 0], ["As", "4e", 0, 0.6787, 0.25], ["O", "8f", 0.1133, 0.2152, 0.6203], ["O", "8f", 0.179, 0.438, 0.9231], ["F", "4e", 0, 0.0818, 0.25]], "relaxed_in": "r²SCAN", "starting_structure": "a calculated one from the Materials Project"}, "values": {"spontaneous_polarisation_μC_per_cm2": 0}, "ground_state": {"method": "r²SCAN", "program": "dft", "energy_above_hull_meV_per_atom": 0, "magnetic_order": "none"}, "notes_on_the_results": {"notes": ["The polar starting structure relaxes into one that isn't polar, and so has nothing to reverse.", "The remaining notes are on the crystal's structure and ground state.", "The crystal's relaxation began in space group Cc with 16 atoms in the primitive cell, and ended within 0.03 Å of the higher symmetry of space group C2/c."]}}